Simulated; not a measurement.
{"formula": "C8H13CdCl2N5O4", "space_group": "P-1", "property": "point defect", "of": {"defect": "N vacancy", "site_is_one_of": [["N", "2i", 0.024, 0.6204, 0.226], ["N", "2i", 0.1689, 0.1478, 0.687], ["N", "2i", 0.2031, 0.5934, 0.5087], ["N", "2i", 0.3218, 0.2873, 0.5143], ["N", "2i", 0.4287, 0.4596, 0.3578]]}, "method": {"name": "r²SCAN+rVV10 supercell at one k-point, searched from several starting structures in PBEsol, corrected for its size, and set against HSE06's band edges", "program": "VASP 6.6.1, with our DFT code for the band edges and the permittivity, and pydefect 0.10.1 for the correction", "known_error": "Seven anion vacancies' levels were 0.6 eV from measured ones on average; formation energies were 0.5 eV off for Schottky and Frenkel pairs, nearly all in halides, and a like calculation of neutral oxygen vacancies was 0.8 eV off."}, "notes": ["Only the nearest neighbours are listed, so longer bonds may be left out.", "The remaining notes are on the crystal's structure and ground state.", "The gap in r²SCAN+rVV10 is typically 20 to 30% too narrow, by our tests."], "caution": "Some of these results are doubtful; see the notes after them.", "values": {"stable_charges": null, "transition_levels": null, "formation_energy_with_fermi_level_at_valence_band_top_eV": null, "formation_energy_with_fermi_level_in_mid_gap_eV": null}, "structure": {"cell": {"a": 7.259, "b": 7.752, "c": 12.328, "alpha": 85.18, "beta": 75.62, "gamma": 79.28}, "sites": [["Cd", "2i", 0.2238, 0.4909, 0.0576], ["C", "2i", 0.0335, 0.2093, 0.7803], ["C", "2i", 0.0781, 0.6003, 0.6139], ["C", "2i", 0.0795, 0.4342, 0.6707], ["C", "2i", 0.2013, 0.2907, 0.6156], ["C", "2i", 0.2748, 0.9697, 0.6735], ["C", "2i", 0.3164, 0.4438, 0.4617], ["C", "2i", 0.3818, 0.0933, 0.1494], ["C", "2i", 0.4223, 0.9597, 0.8266], ["O", "2i", 0.0215, 0.2554, 0.3536], ["O", "2i", 0.2163, 0.9242, 0.4087], ["O", "2i", 0.3087, 0.2703, 0.1816], ["O", "2i", 0.4489, 0.95, 0.7072], ["N", "2i", 0.024, 0.6204, 0.226], ["N", "2i", 0.1689, 0.1478, 0.687], ["N", "2i", 0.2031, 0.5934, 0.5087], ["N", "2i", 0.3218, 0.2873, 0.5143], ["N", "2i", 0.4287, 0.4596, 0.3578], ["H", "2i", 0.0154, 0.877, 0.1491], ["H", "2i", 0.1214, 0.0306, 0.4074], ["H", "2i", 0.1812, 0.8823, 0.7234], ["H", "2i", 0.2077, 0.7138, 0.4654], ["H", "2i", 0.1946, 0.2693, 0.2458], ["H", "2i", 0.2836, 0.0068, 0.1957], ["H", "2i", 0.3109, 0.9409, 0.585], ["H", "2i", 0.3397, 0.9633, 0.3774], ["H", "2i", 0.3271, 0.8681, 0.8693], ["H", "2i", 0.3589, 0.0932, 0.8532], ["H", "2i", 0.3927, 0.0845, 0.0601], ["H", "2i", 0.4029, 0.5684, 0.3087], ["H", "2i", 0.4716, 0.3467, 0.3156], ["Cl", "2i", 0.0318, 0.7177, 0.9451], ["Cl", "2i", 0.4901, 0.6517, 0.0994]], "relaxed_in": "r²SCAN+rVV10", "starting_structure": "a measured one from the Crystallography Open Database"}, "ground_state": {"method": "r²SCAN+rVV10", "program": "our DFT code", "energy_above_hull_meV_per_atom": 163, "magnetic_order": "none"}, "notes_on_the_results": {"notes": ["Charges from +3 to −1 were calculated, in a supercell of 132 atoms whose images lie 9.6 Å apart. There, at one mean-value k-point, away from Γ, VASP relaxed 18 defect structures with PBEsol, and then, with r²SCAN+rVV10, the best at each charge that the defect held. A relaxation stops, often at its first step in the second functional, once it is predicted to gain under 4 meV more in the first or 8 meV in the second, and that gain is counted. One that runs out of steps may have up to 50 meV left. The size correction (after Kumagai and Oba) uses a static permittivity of 3.9 to 5.0 by axis. Of the five sites that N has, only three were calculated.", "The band edges are HSE06's, by our DFT code, 4.5 eV apart. Aligned by the mean electrostatic potential, HSE06's valence-band top lies 0.39 eV below r²SCAN+rVV10's, and its conduction-band bottom 0.41 eV above r²SCAN+rVV10's, whose gap is 3.65 eV with the supercell's settings. Unless it is said below, a deep level stays put while those edges move, so its depth changes by that edge's shift.", "The defect's levels aren't settled, since the perfect crystal itself may gain by the distortion that the defect sets off.", "What follows is what came out all the same, and none of it is settled. As the Fermi level rises through the gap, the defect's charge goes from +1 to 0, then −1. (+1/0) lies 1.28 eV above the valence-band top and 3.17 eV below the conduction-band bottom. (0/−1) lies 2.41 eV above the valence-band top and 2.04 eV below the conduction-band bottom.", "At a charge of +1, one H atom nearby moves 1.1 Å towards the site, and then has 1 C at 1.09 Å. At a charge of 0, with one unpaired electron and 46% of the atoms' spin on one C, one H atom nearby moves 1.1 Å towards the site, and then has 1 C at 1.08 Å. At a charge of −1, one H atom nearby moves 2.5 Å, into the empty site, and then has 1 C at 1.10 Å.", "Formation energy, not settled: 3.55 eV with the Fermi level in mid-gap (2.27 eV at the valence-band top and 1.51 eV at the conduction-band bottom), with a chemical potential, counted from the element at 0 K, of −0.02 eV for N, in equilibrium with elemental C, solid CdCO₃ from the Materials Project, solid C₃H₆N₆, solid NH₄Cl from the Materials Project, solid NH₄CH₂O₂N from the Materials Project and solid Cd(NH₃)₂Cl₂ from the Materials Project. By these energies the crystal can't form from Cl₂, H₂, N₂ and O₂ at 1000 K and 1 bar (−1.20 eV for Cl, −0.71 eV for H, −1.03 eV for N and −1.10 eV for O), so, of the growths that its competing phases allow, the one that needs the least of those gases is taken, whether or not it is the best. Under the conditions that favour it least, it costs 0.02 eV more. These energies put the crystal 162 meV per atom above its competing phases of other formulas, so it is taken as level with them, which narrows the chemical potentials' range or fixes them.", "At a charge of −1 the defect can capture a hole from the valence-band top, which frees 2.41 eV. Its luminescence isn't settled, since its levels aren't, so these numbers are only for information. The atoms then rearrange, by 13.7 amu^½ Å in mass-weighted distance, and give 1.32 eV to phonons, so the emission peaks at 1.09 eV. Of that relaxation, 0.20 eV is the correction for the cell's size, mostly for the ions' polarisation beyond it. The motion and its forces are only those within the cell. An atom moves by 1.5 Å or more, so that distance is too long if a like site lies nearer. By the forces that set off that motion, the phonons' mean energy is 70 meV, and so the Huang–Rhys factor is 19. That makes the band 0.72 eV wide at half its height in the cold, and 0.76 eV at 300 K. The two states' parabolas cross 0.23 eV up, which is the classical barrier to capture without light. Any error in HSE06's gap passes into these energies.", "It didn't settle on every site, so a lower one may have been missed."]}, "run_times": {"this_property": ["Our DFT code, r²SCAN single point, 2 runs (66 atoms): 11 s (18 k-points) and 28 s (75 k-points) on 16 vCPUs (AMD EPYC).", "Our DFT code, r²SCAN single point with band energies, 3 runs (66 atoms): from 13 s (18 k-points, bands at 15 k-points) to 38 s (18 k-points, bands at 94 k-points) on 16 vCPUs, summing to 84 s.", "Our DFT code, HSE06 single point (66 atoms, 12 k-points): 2.3 min on 32 vCPUs (Intel Xeon).", "Our DFT code, r²SCAN DFPT Γ-point phonons, permittivity and Born charges with their ground state (66 atoms, 18 k-points, further k-points of its own for the field's response): 6.0 min on 16 vCPUs (Intel Xeon).", "pydefect, finite-size charge corrections, 19 runs: 2 to 4 s each on 4 vCPUs, summing to 46 s.", "Its runs, timed or not, include those on the perfect crystal, and any on an element, but not those behind its hull of competing phases."]}}